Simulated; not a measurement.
{"formula": "CsIn(HPO4)2", "space_group": "P2_1/c", "property": "orbital make-up of the electronic states", "method": {"name": "r²SCAN, with Löwdin's projections of the states", "program": "our DFT code", "known_error": "In our tests on 61 crystals, our DFT code and VASP agreed within 0.05 eV on a centre and 1 point on a share nine times in ten, but another choice of orbitals often changes a share by 10 to 60% of itself, and typically moves a centre by 0.1 eV, or by 0.3 for an early metal's d and 0.7 for a metal's p."}, "notes": ["Our DFT code projects the states on free atoms' orbitals, made orthogonal by Löwdin's method, and our own script averages over energy, so counts and shares are approximate.", "A shell's centre is the mean energy of the middle 80% of its filled states, over all its element's atoms, and its marks are the means around their 10% and 90% points. Its count includes its share of the bonds, so a formally empty shell has one too.", "What a shell has below the lowest energy that is counted, as in the 2s bands of N, O and F, is left out, so its count can be short.", "Energies are from the valence-band top, and states are counted down to −12 eV, or −17 for Cs 5p and In 5s. A shell may have gaps between its marks, so its centre is a mean and needn't be a level. Weight in a distant band can pull a mark far out, and the centre too.", "The shares of the highest filled and the lowest empty state are means over any states that are degenerate with them. Those within 0.3 eV can differ, since a flatter band nearby can outweigh that state.", "The empty d shell of Cs isn't projected on, so the other atoms' shares take in part of that weight.", "These states are calculated without spin–orbit coupling, which would split Cs 5p and In 5p.", "The remaining notes are on the crystal's structure and ground state.", "The gap in r²SCAN is typically 20 to 30% too narrow, by our tests."], "caution": "Some of these results are doubtful; see the notes after them.", "values": {"filled_shells": {"Cs 5p": {"electrons_per_atom": 6.0, "centre_eV": -5.87, "lower_mark_eV": -6.3, "upper_mark_eV": -4.7}, "In 5s": {"electrons_per_atom": 0.5, "centre_eV": -6.24, "lower_mark_eV": -8.4, "upper_mark_eV": -2.7}, "In 5p": {"electrons_per_atom": 0.8, "centre_eV": -4.56, "lower_mark_eV": -7.2, "upper_mark_eV": -1.9}, "H 1s": {"electrons_per_atom": 0.4, "centre_eV": -7.37, "lower_mark_eV": -8.9, "upper_mark_eV": -3.7}, "P 3p": {"electrons_per_atom": 1.1, "centre_eV": -4.92, "lower_mark_eV": -7.5, "upper_mark_eV": -2.5}, "O 2p": {"electrons_per_atom": 5.0, "centre_eV": -2.65, "lower_mark_eV": -6.7, "upper_mark_eV": -0.4}}, "shares_within_0.3_eV_of_the_valence_band_top_percent": {"O 2p": 98, "the rest": 2}, "shares_within_0.3_eV_of_the_conduction_band_bottom_percent": {"In 5s": 36, "O 2p": 8, "H 1s": 4, "P 3p": 1, "In 5p": 1, "the rest": 49}, "shares_of_the_highest_filled_state_percent": {"O 2p": 99, "the rest": 1}, "shares_of_the_lowest_empty_state_percent": {"In 5s": 34, "O 2p": 6, "H 1s": 4, "P 3p": 1, "the rest": 55}}, "structure": {"cell": {"a": 5.347, "b": 9.208, "c": 14.815, "beta": 94.25}, "sites": [["Cs", "4e", 0.2371, 0.0022, 0.3908], ["In", "4e", 0.2533, 0.5377, 0.351], ["H", "4e", 0.237, 0.2079, 0.0467], ["H", "4e", 0.3326, 0.7043, 0.1746], ["P", "4e", 0.2118, 0.6525, 0.5614], ["P", "4e", 0.2693, 0.2411, 0.6917], ["O", "4e", 0.0625, 0.1543, 0.2128], ["O", "4e", 0.067, 0.1236, 0.9261], ["O", "4e", 0.2377, 0.0907, 0.7314], ["O", "4e", 0.2505, 0.6828, 0.4624], ["O", "4e", 0.2551, 0.2064, 0.5855], ["O", "4e", 0.2824, 0.6959, 0.1088], ["O", "4e", 0.3785, 0.5344, 0.6038], ["O", "4e", 0.4685, 0.6987, 0.2799]], "relaxed_in": "r²SCAN", "starting_structure": "a measured one from the Crystallography Open Database"}, "ground_state": {"method": "r²SCAN", "program": "our DFT code", "energy_above_hull_meV_per_atom": 0, "magnetic_order": "none"}, "notes_on_the_results": {"notes": ["The highest energy at which Cs 5p holds most of the states is −5.58 eV, with no empty range between that and the next filled states.", "The rest of the states lies in shells that aren't named, such as most elements' outer s, or in no orbital, as between the atoms. At the conduction-band bottom it is so large that the named shells are a poor description. Most metals' empty p shells aren't projected on, so their neighbours' counts and shares take in part of that weight."]}, "run_times": {"this_property": ["Our DFT code, r²SCAN single point with density of states (56 atoms, 45 k-points, 264-point k-mesh for the density of states): 2.8 min on 16 vCPUs (AMD EPYC)."]}}